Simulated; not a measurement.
{"formula": "Ca2Ni2Ge", "space_group": "C2/c", "property": "band gap", "method": {"name": "HSE06, without phonons or spin–orbit coupling", "program": "dft", "known_error": "In our tests HSE06 closed several narrow gaps, of up to 0.3 eV, and an optical one of 0.75 eV. A zero can also be false where the real crystal has a lower symmetry."}, "caution": "The crystal's structure or ground state is in some doubt; see the notes after the results.", "structure": {"cell": {"a": 9.118, "b": 5.519, "c": 7.652, "beta": 101.51}, "sites": [["Ca", "8f", 0.1523, 0.1251, 0.1519], ["Ni", "8f", 0.1243, 0.3689, 0.5028], ["Ge", "4e", 0, 0.6063, 0.25]], "relaxed_in": "r²SCAN", "starting_structure": "a calculated one, made by putting other elements into a structure from the Materials Project or the Crystallography Open Database and relaxing it with the learned potential PET-OMat"}, "values": {"band_gap_eV": 0.0}, "ground_state": {"method": "r²SCAN", "program": "dft", "energy_above_hull_meV_per_atom": 40, "band_gap_eV": 0.0, "magnetic_order": "none"}, "notes_on_the_results": {"notes": ["The remaining notes are on the crystal's structure and ground state.", "Another structure of this formula, one built by analogy with a form of Ca₂Pd₂Ge, in space group Fdd2, lies 6 meV per atom below the crystal."]}, "run_times": {"this_property": ["HSE06 single point with band energies (10 atoms, 75 k-points, bands at 16 k-points): 46 s on 16 vCPUs (AMD EPYC)."]}}